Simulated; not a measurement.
{"formula": "Cs2Pt(CN)4Br2", "space_group": "C2/c", "property": "electric field gradients and quadrupole couplings", "method": {"name": "r²SCAN", "program": "dft", "known_error": "In our tests on 74 crystals, 83 quadrupole couplings of various elements lay typically 10% from the measured ones, and within 25% four times in five, though small ones can be far off."}, "notes": ["The gradients are for atoms at rest. Vzz is the tensor's principal value of largest size. A coupling is the size of eQVzz/h, for the isotope's tabulated quadrupole moment Q (Stone, IAEA, INDC(NDS)-0833, 2021). A site's number counts its element's sites in the structure's order.", "Spin–orbit coupling is left out, which can move the gradients at and beside Pt. In our tests it moved some heavy elements' by next to nothing, and Bi's in Bi₂Se₃ by over half.", "The remaining notes are on the crystal's structure and ground state.", "In our tests on compounds of Rh, Ir, Pd, Pt or Au with oxygen or a halogen, the gap in r²SCAN was typically 30 to 50% narrower than HSE06's, which may itself be too wide.", "With spin–orbit coupling a gap in r²SCAN is usually too narrow, so it needn't be nearer the real one than the gap without."], "caution": "Some of these results are doubtful; see the notes after them.", "values": {"sites": {"Cs": {"Vzz_1e21_V_per_m2": -3.96, "asymmetry": 0.84, "isotope": "133Cs", "quadrupole_coupling_size_MHz": 0.329, "highest_NQR_line_MHz": 0.065}, "Pt": {"Vzz_1e21_V_per_m2": null}, "C1": {"Vzz_1e21_V_per_m2": -4.54, "asymmetry": 0.04}, "C2": {"Vzz_1e21_V_per_m2": -4.65, "asymmetry": 0.04}, "N1": {"Vzz_1e21_V_per_m2": -7.89, "asymmetry": 0.04, "isotope": "14N", "quadrupole_coupling_size_MHz": 3.9, "highest_NQR_line_MHz": 2.96}, "N2": {"Vzz_1e21_V_per_m2": -7.94, "asymmetry": 0.04, "isotope": "14N", "quadrupole_coupling_size_MHz": 3.93, "highest_NQR_line_MHz": 2.99}, "Br": {"Vzz_1e21_V_per_m2": 67.4, "asymmetry": 0.03, "Vzz_axis": "towards a neighbouring Pt", "isotope": "79Br", "quadrupole_coupling_size_MHz": 503, "highest_NQR_line_MHz": 252}}}, "structure": {"cell": {"a": 18.76, "b": 7.182, "c": 12.767, "beta": 132.6}, "sites": [["Cs", "8f", 0.1859, 0.4918, 0.0389], ["Pt", "4a", 0, 0, 0], ["C", "8f", 0.0643, 0.1699, 0.6673], ["C", "8f", 0.1182, 0.0196, 0.5274], ["N", "8f", 0.1046, 0.2676, 0.7649], ["N", "8f", 0.1875, 0.0363, 0.5458], ["Br", "8f", 0.0707, 0.2779, 0.1615]], "relaxed_in": "r²SCAN", "starting_structure": "a calculated one from the Open Quantum Materials Database"}, "ground_state": {"method": "r²SCAN", "program": "dft", "energy_above_hull_meV_per_atom": 331, "magnetic_order": "none"}, "notes_on_the_results": {"notes": ["In 10²¹ V/m², Vzz comes out as +56.1 (asymmetry 0.04) at Pt. That isn't given as a value, since it's what is left of large parts that cancel, on which our codes have disagreed.", "Among the atoms of Br, Vzz lies along 2 different directions.", "By Löwdin's projections, Br's p orbital along the axis of Vzz holds 1.39 electrons, and the two across it 1.92 each on average. These counts move charge from anions to cations, so they compare only between sites with like neighbours, and to about 0.03 electron. In our tests such counts followed large changes of a gradient, but not always those of about 10%.", "Where the asymmetry is near 1, Vzz's sign and axis say little."]}, "run_times": {"this_property": ["r²SCAN single point with electric field gradients (26 atoms, 72 k-points): 10 s on 16 vCPUs (AMD EPYC).", "r²SCAN single point (26 atoms, 72 k-points): 18 s on 16 vCPUs (AMD EPYC).", "Together these used 7.5 vCPU-minutes."]}}